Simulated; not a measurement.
{"formula": "ZnRe2O8", "space_group": "P-3m1", "property": "large polarons", "method": {"name": "r²SCAN+rVV10, by Fröhlich's model and Feynman's solution of it, from the band masses, the Born charges and the vibrations at Γ, with the response to a field in r²SCAN", "program": "dft", "known_error": "In our tests on six simple semiconductors and halides, the electrons' coupling lay within 20% of the value that follows from measurements in five (listed by Devreese, arXiv:cond-mat/0004497) and was half of it in CuCl (whose measured phonon we took from memory), and holes, edges of d or f bands and compounds of Pb, Bi or Po weren't tested."}, "notes": ["Spin–orbit coupling is left out. Where an edge is made of the levels of Re, other than s levels, it can change that carrier's mass severalfold, and the other values change with the mass.", "Masses are in electron masses, at the polar phonons' energy from each band edge, and α is the Fröhlich coupling. The model leaves out short-range forces, which can trap a carrier whatever its α.", "Here k is in the reciprocal vectors of the cell that is given.", "The remaining notes are on the crystal's structure and ground state.", "The gap in r²SCAN+rVV10 is typically 20 to 30% too narrow, by our tests."], "caution": "Some of these results are doubtful; see the notes after them.", "values": {"electron_frohlich_coupling": null, "electron_polaron_binding_meV": null, "electron_polaron_mass_m_e": null, "hole_frohlich_coupling": null, "hole_polaron_binding_meV": null, "hole_polaron_mass_m_e": null, "mean_longitudinal_polar_phonon_meV": null}, "structure": {"cell": {"a": 5.714, "c": 6.002}, "sites": [["Zn", "1a", 0, 0, 0], ["Re", "2d", "1/3", "2/3", 0.2905], ["O", "2d", "1/3", "2/3", 0.5757], ["O", "6i", 0.1682, 0.8318, 0.1962]], "relaxed_in": "r²SCAN+rVV10", "starting_structure": "a calculated one from the Materials Project"}, "ground_state": {"method": "r²SCAN+rVV10", "program": "dft", "energy_above_hull_meV_per_atom": 0, "magnetic_order": "none"}, "notes_on_the_results": {"notes": ["A vibration at Γ is imaginary, at 35i cm⁻¹, so the crystal would distort. That vibration's kinetic energy is 77% O and 23% Re.", "ε∞ is 3.04. What follows is for the undistorted crystal, and leaves out any vibration that stays imaginary with the long wave's own field. By the others, 1/ε∞ − 1/ε₀, as a mean over directions, is 0.141. The longitudinal polar modes that screen most lie between 27 and 127 meV. One mean stands for them only roughly. Of all this, only ε∞ counts as a value.", "Electrons, at a point near k = (0.42, 0, 0.43): the conductivity mass is 3.0, and α uses ⟨√m⟩² = 3.5. Summed over the polar modes, α is 4.81, and with a mean phonon of 46 meV the length √(ħ/2mω) is 4.8 Å. The polaron is bound by 240 meV, and its mass is 19. With the band's anisotropy, the coupling is taken to add to the polaron's mass as α = 5.88 would in a round band. By direction and band, the masses run from about 1.8 to 13 or more, so one mass stands for them only roughly. The polaron's mass is unsure, since at so strong a coupling it rises steeply with any error in α, and the carrier may trap itself. None of these numbers for the electrons counts as a value, since the crystal would distort.", "Holes, at Γ: the conductivity mass is 3.1, and α uses ⟨√m⟩² = 3.3, over 2 bands. Summed over the polar modes, α is 4.62, and with a mean phonon of 46 meV the length √(ħ/2mω) is 5.0 Å. The polaron is bound by 230 meV, and its mass is 11. The bands' mixing, which is left out, would make the polaron heavier. By direction and band, the masses run from about 1.5 to 11 or more, so one mass stands for them only roughly. So heavy a carrier, with so short a length, may really be a small polaron, which this model doesn't describe. None of these numbers for the holes counts as a value, since the crystal would distort.", "The remaining notes are on the crystal's structure and ground state.", "The crystal's relaxation began in space group P-3 with 11 atoms in the primitive cell, and ended within 0.03 Å of the higher symmetry of space group P-3m1."]}, "run_times": {"this_property": ["r²SCAN+rVV10 finite-difference Γ-point phonons with their ground state (11 atoms, 4×4×4 k-mesh): 26 s on 16 vCPUs (AMD EPYC).", "r²SCAN DFPT permittivity and Born charges with their ground state (11 atoms, 4×4×4 k-mesh, further k-points of its own for the field's response): 9 s on 16 vCPUs (AMD EPYC).", "r²SCAN+rVV10 single point with band energies (11 atoms, 4×4×4 k-mesh, bands at 197 k-points): 8 s on 16 vCPUs (AMD EPYC).", "r²SCAN+rVV10 single point with band energies, 2 runs (11 atoms, 4×4×4 k-mesh): 6 s (bands at 1 k-point) and 9 s (bands at 56 k-points) on 4 vCPUs (AMD EPYC).", "Together these used 12 vCPU-minutes."]}}